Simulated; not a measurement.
{"material": "amorphous Ge₃₄Te₅₀Se₁₆", "family": "selector and phase-change alloys", "design": {"base": "Te", "second": "Se", "second_percent": 16, "third": "Ge", "third_percent": 34, "fourth": null, "fourth_percent": 0}, "nominal_atomic_percent": {"Ge": 34.0, "Se": 16.0, "Te": 50.0}, "method": "One cell of this glass, which learned potentials quenched from the melt and DFT then relaxed. One cell's values scatter about the glass's. The melts were cooled under a load, which was chosen to bring six trial glasses near their measured densities. So fast a quench leaves more disorder than a real glass has, and the composition may really crystallise or unmix. The cells were relaxed in r²SCAN+rVV10 at one k-point, without spin, first by VASP and then more tightly by our DFT code, which moved this cell's atoms by up to 0.67 Å. The density, the neighbours, the spectrum and HSE06's levels are our DFT code's, of the cells as it left them. The moduli, the formation energy and any dielectric constant are VASP's, of the cells as VASP had left them. A cell counts as relaxed if no force is over 0.15 eV/Å. A learned potential proposes how the ions follow a strain or a field, and directions in which it slides are pinned. That can leave one cell's modulus a fifth too high. The moduli are Voigt's averages, an upper bound. Neighbours are counted within 0.4 Å of the sum of their covalent radii but not across four-membered rings, and their means are over the atoms. The mean bond length averages each kind of bond's median. The formation energy is from the elements' crystals and molecules, whose runs had their own cutoff and k-meshes, with no correction. The electrons' responses are plain r²SCAN's. The spectrum is our DFT code's, of independent electrons on a 2×2×2 mesh, with the empty bands raised by HSE06's shift. Tauc's line is fitted where α is 100,000 to 400,000 per cm. The index is at 1550 nm, from that spectrum alone. The index leaves out the defects' absorption, below the Tauc gap or under 0.25 eV in r²SCAN. From that cut up to the foot of the range of Tauc's fit, or to 0.2 eV above the cut if that is higher, ε₂ is capped by a curve of Tauc's form, (1 − cut/E)², which is scaled to meet the spectrum there, so that ε₂ falls to zero with no step. That shape is a choice. The cut, and the share of ε₂ that the cap keeps, are the whole glass's. A nearly gapless cell's index can be a fifth from the others'. In plain r²SCAN this cell's gap is 0.56 eV at Γ, but 0.50 eV on the spectrum's mesh, so a gap at Γ overstates its band gap.", "check_against_measurements": {"summary": "Against measurements on chalcogenide films and glasses, this method's mean error, and its root-mean-square error in a change, were: density 3% low and 4% (32 cases, and 1 with no value); Young's modulus 14% low and 20% (32 cases); index 7% high and 11% (18 cases); dielectric constant κ 4% high and 24% (8 cases, and 2 with no value); Tauc gap 22% low and 29% (27 cases). Over amorphous materials of all sorts, they were 1% high and 2% for 50 bond lengths, and 1% high and 13% for 53 coordination numbers. Between like materials the Tauc gap did no better than predicting no change. There were too few cases to judge dielectric constant κ. No formation energy or thermal conductivity was compared. The check didn't have the cap on the spectrum, or our DFT code's relaxation, spectra and levels, so the errors with those are untested.", "properties": {"density": {"bar": "met", "least_change_taken_as_resolved": "10%"}, "Young's modulus": {"bar": "missed, with an error in a change of 20%, against a bar of 13% and 44% for predicting no change", "least_change_taken_as_resolved": "22%"}, "refractive index": {"bar": "missed, with an error in a change of 11%, against a bar of 3.5% and 22% for predicting no change", "least_change_taken_as_resolved": "13%"}, "mean bond length": {"bar": "missed, with an error in a change of 2.7% among films, against a bar of 2% and 22% for predicting no change", "least_change_taken_as_resolved": "4%"}, "mean coordination number": {"bar": "missed, with an error in a change of 13% (15% among films), against a bar of 10% and 69% for predicting no change", "least_change_taken_as_resolved": "17%"}}, "failed": {"Tauc gap, between like materials": "an error in a change of 29%, against a bar of 9% and 24% for predicting no change"}}, "atoms_in_the_cell": {"Ge": 34, "Se": 16, "Te": 50}, "density_g_per_cm3": 5.138, "youngs_modulus_gpa": null, "mean_coordination": 2.72, "mean_bond_length_angstrom": 2.603, "formation_energy_ev_per_atom": 0.003, "static_dielectric_constant": 21.073, "refractive_index": 3.737, "tauc_gap_ev": 0.823, "bulk_modulus_gpa": null, "shear_modulus_gpa": null, "electronic_dielectric_constant": 12.706, "hse06_gap_between_levels_at_gamma_ev": 0.87, "failures": [], "structure_from_the_learned_potential": {"cubic_cell_side_angstrom": 14.784, "positions_angstrom": {"Ge": [[13.357, 6.005, 5.19], [5.643, 5.306, 14.569], [14.067, 10.123, 4.651], [7.941, 13.53, 7.728], [1.722, 13.683, 1.613], [7.471, 6.966, 2.878], [11.413, 8.728, 7.117], [13.333, 8.299, 13.851], [0.465, 12.899, 8.742], [8.687, 8.212, 12.236], [9.778, 2.738, 4.54], [14.583, 8.219, 8.413], [6.627, 10.863, 13.115], [1.947, 3.399, 5.228], [4.122, 3.592, 8.096], [0.141, 1.945, 12.101], [5.82, 1.688, 0.635], [9.041, 4.922, 10.176], [4.092, 12.748, 7.77], [8.23, 1.15, 12.634], [7.092, 2.347, 6.429], [7.535, 8.603, 6.361], [4.772, 7.911, 11.755], [11.494, 14.318, 8.592], [7.819, 4.545, 13.47], [10.736, 1.598, 11.989], [10.18, 1.699, 8.355], [2.284, 4.803, 11.238], [0.366, 9.228, 11.079], [13.427, 11.942, 1.927], [13.658, 4.819, 12.823], [11.526, 7.82, 1.745], [5.128, 5.891, 5.882], [6.665, 12.867, 14.57]], "Se": [[3.679, 2.998, 10.324], [11.457, 9.472, 14.735], [4.607, 3.275, 13.982], [6.94, 7.583, 10.696], [7.71, 9.031, 14.229], [2.667, 5.134, 6.945], [6.249, 4.609, 7.836], [14.635, 9.926, 2.216], [4.245, 7.104, 13.927], [8.377, 2.562, 14.755], [0.679, 9.27, 13.537], [10.056, 12.48, 8.013], [11.035, 3.17, 10.145], [13.052, 10.131, 8.149], [14.666, 13.624, 3.108], [7.313, 3.518, 11.34]], "Te": [[14.475, 11.874, 10.992], [14.228, 3.505, 6.446], [4.262, 10.445, 12.081], [12.02, 14.243, 11.137], [5.309, 14.714, 13.375], [7.985, 10.561, 4.709], [14.676, 4.055, 10.257], [13.514, 13.845, 7.004], [10.372, 0.265, 5.223], [11.626, 8.648, 4.424], [2.127, 10.986, 7.841], [3.111, 7.018, 9.962], [6.58, 9.408, 2.691], [12.684, 7.793, 11.358], [10.053, 3.87, 6.886], [5.078, 8.321, 7.085], [1.615, 4.966, 2.989], [0.526, 2.291, 1.375], [5.754, 12.989, 2.297], [10.449, 10.01, 11.397], [4.461, 1.784, 6.222], [12.637, 2.419, 13.672], [2.873, 7.335, 3.79], [1.578, 0.431, 9.104], [11.642, 3.67, 2.991], [5.272, 5.599, 2.391], [10.021, 5.912, 12.645], [7.4, 3.058, 3.732], [3.336, 11.559, 1.986], [3.529, 13.805, 5.444], [12.514, 6.425, 7.799], [13.247, 1.891, 4.433], [1.348, 3.869, 13.771], [7.631, 14.345, 5.263], [10.057, 14.28, 1.983], [13.482, 6.299, 0.734], [7.804, 0.878, 9.256], [8.193, 6.338, 5.273], [2.913, 1.155, 2.198], [6.32, 11.547, 8.241], [13.244, 12.73, 14.234], [11.015, 11.852, 2.997], [8.24, 11.862, 11.335], [9.447, 6.085, 1.449], [2.659, 11.117, 4.809], [9.247, 13.433, 14.208], [1.115, 13.435, 13.867], [0.65, 7.903, 5.569], [9.111, 8.895, 8.395], [3.993, 14.19, 9.883]]}}, "structure_relaxed_by_dft": {"cubic_cell_side_angstrom": 14.84, "positions_angstrom": {"Ge": [[13.379, 6.359, 5.187], [5.579, 5.032, 14.434], [14.293, 10.455, 4.936], [8.288, 13.412, 7.778], [1.831, 13.928, 1.691], [7.368, 6.602, 2.745], [11.394, 8.982, 7.209], [13.207, 8.24, 13.767], [0.717, 12.979, 8.683], [8.526, 8.133, 12.326], [9.861, 2.575, 4.588], [13.99, 7.855, 9.224], [6.689, 10.816, 13.443], [1.79, 3.552, 5.25], [4.239, 3.74, 7.993], [0.254, 2.076, 12.071], [5.767, 1.599, 0.514], [9.001, 4.768, 10.15], [4.337, 13.089, 7.683], [8.364, 0.909, 12.776], [7.105, 2.336, 6.58], [7.491, 8.587, 6.083], [4.706, 8.063, 11.938], [11.709, 14.326, 8.735], [7.762, 4.37, 13.433], [10.938, 1.42, 12.179], [10.234, 1.553, 8.606], [2.079, 5.089, 11.162], [0.547, 9.223, 11.018], [13.58, 12.02, 2.001], [13.712, 4.878, 12.861], [11.401, 7.895, 1.796], [4.578, 6.242, 5.514], [6.809, 12.882, 14.81]], "Se": [[3.714, 3.485, 10.288], [11.53, 9.548, 14.762], [4.57, 3.028, 13.723], [6.764, 7.6, 10.778], [7.667, 8.866, 14.416], [2.675, 5.288, 6.95], [6.419, 4.556, 7.649], [14.667, 9.982, 2.482], [4.237, 6.944, 13.987], [8.389, 2.456, 14.781], [0.604, 9.027, 13.429], [10.299, 12.39, 8.524], [11.046, 3.066, 10.328], [13.014, 10.053, 8.59], [14.815, 13.746, 3.155], [7.278, 3.42, 11.296]], "Te": [[0.65, 11.907, 11.044], [14.11, 3.862, 6.442], [4.266, 10.547, 12.51], [12.661, 14.499, 11.133], [5.401, 14.53, 13.413], [7.492, 10.413, 4.212], [14.633, 4.168, 10.185], [13.618, 13.719, 7.047], [10.957, 0.232, 5.092], [11.769, 9.245, 4.668], [2.49, 11.159, 7.802], [2.812, 7.624, 10.149], [5.941, 8.799, 2.653], [12.329, 7.391, 11.367], [9.958, 3.576, 7.007], [5.144, 8.258, 7.178], [1.481, 5.206, 3.08], [0.61, 2.581, 1.357], [5.937, 13.328, 2.439], [10.277, 9.797, 11.33], [4.426, 1.922, 6.088], [12.843, 2.41, 13.767], [2.537, 7.627, 4.136], [1.656, 0.539, 9.014], [11.524, 3.824, 3.011], [5.328, 5.028, 2.171], [9.834, 5.817, 12.658], [7.449, 2.664, 3.846], [3.598, 11.912, 1.992], [3.454, 14.029, 5.387], [11.971, 6.46, 7.506], [13.456, 2.243, 4.268], [1.426, 4.103, 13.733], [8.416, 13.854, 5.247], [10.237, 14.486, 1.911], [13.335, 6.334, 0.665], [7.89, 0.607, 9.352], [8.378, 6.365, 5.097], [2.926, 1.404, 2.263], [6.435, 11.606, 7.979], [13.446, 12.685, 14.339], [11.106, 12.014, 2.915], [8.117, 11.708, 11.467], [9.347, 6.01, 1.212], [2.884, 11.218, 4.911], [9.381, 13.497, 14.263], [1.197, 13.636, 14.017], [0.592, 8.133, 6.08], [8.949, 9.125, 8.183], [4.133, 14.558, 9.802]]}}, "structure_as_vasp_had_left_it": {"cubic_cell_side_angstrom": 14.83, "positions_angstrom": {"Ge": [[13.393, 6.235, 5.193], [5.606, 5.099, 14.507], [14.219, 10.329, 4.879], [8.133, 13.48, 7.775], [1.845, 13.879, 1.705], [7.368, 6.732, 2.76], [11.393, 8.971, 7.193], [13.256, 8.263, 13.713], [0.622, 13.004, 8.621], [8.581, 8.15, 12.32], [9.857, 2.759, 4.548], [14.071, 7.931, 9.148], [6.69, 10.828, 13.341], [1.841, 3.397, 5.304], [4.18, 3.579, 8.062], [0.234, 2.004, 12.006], [5.753, 1.601, 0.568], [9.043, 4.848, 10.233], [4.222, 12.962, 7.691], [8.328, 0.976, 12.781], [7.192, 2.287, 6.515], [7.463, 8.689, 6.125], [4.743, 7.988, 11.872], [11.61, 14.358, 8.661], [7.807, 4.424, 13.525], [10.884, 1.455, 12.145], [10.183, 1.628, 8.568], [2.17, 4.958, 11.178], [0.612, 9.342, 10.992], [13.542, 12.011, 2.019], [13.762, 4.865, 12.815], [11.557, 7.957, 1.772], [5.062, 5.884, 5.812], [6.781, 12.883, 14.735]], "Se": [[3.708, 3.22, 10.346], [11.524, 9.53, 14.682], [4.614, 3.093, 13.781], [6.844, 7.552, 10.766], [7.689, 8.921, 14.384], [2.72, 5.151, 6.974], [6.322, 4.576, 7.757], [14.612, 9.94, 2.412], [4.272, 6.991, 13.981], [8.406, 2.468, 14.826], [0.607, 9.19, 13.419], [10.192, 12.437, 8.348], [11.052, 3.107, 10.307], [12.999, 10.103, 8.552], [0.014, 13.67, 3.205], [7.312, 3.489, 11.375]], "Te": [[0.458, 12.028, 11.025], [14.111, 3.736, 6.44], [4.291, 10.5, 12.347], [12.521, 14.443, 11.084], [5.353, 14.574, 13.406], [7.536, 10.55, 4.294], [14.695, 4.153, 10.141], [13.53, 13.786, 6.977], [10.838, 0.372, 5.049], [11.678, 9.125, 4.618], [2.327, 11.08, 7.77], [2.882, 7.407, 10.108], [6.03, 8.981, 2.649], [12.405, 7.374, 11.326], [9.974, 3.7, 6.994], [5.114, 8.245, 7.135], [1.48, 5.048, 3.118], [0.514, 2.388, 1.292], [5.949, 13.271, 2.395], [10.357, 9.78, 11.292], [4.516, 1.759, 6.185], [12.825, 2.408, 13.712], [2.617, 7.417, 4.091], [1.609, 0.557, 8.917], [11.584, 3.904, 2.967], [5.24, 5.244, 2.248], [9.906, 5.853, 12.736], [7.436, 2.908, 3.812], [3.602, 11.837, 1.975], [3.437, 13.901, 5.363], [12.082, 6.464, 7.591], [13.404, 2.15, 4.227], [1.433, 3.967, 13.722], [8.08, 14.276, 5.318], [10.171, 14.476, 1.924], [13.437, 6.348, 0.617], [7.811, 0.71, 9.346], [8.195, 6.373, 5.184], [2.9, 1.395, 2.267], [6.37, 11.588, 8.101], [13.399, 12.775, 14.365], [11.055, 12.008, 2.947], [8.197, 11.702, 11.412], [9.422, 6.066, 1.336], [2.843, 11.121, 4.864], [9.362, 13.504, 14.234], [1.207, 13.581, 14.015], [0.635, 8.026, 5.971], [8.966, 9.103, 8.217], [4.003, 14.424, 9.814]]}}, "notes_on_the_results": {"why_null": "Values of youngs_modulus_gpa, bulk_modulus_gpa and shear_modulus_gpa that aren't known to be sound are left out."}, "run_times": ["melt and quench on a learned NEP in LAMMPS, and an anneal on PET-MAD-S 1.6, 6 runs (100 atoms): 1,113 to 1,324 s each on 4 vCPUs (AMD EPYC).", "r²SCAN+rVV10 relaxation in our DFT code, 6 runs (100 atoms): 86 to 217 s each on 8 vCPUs (AMD EPYC, Intel Xeon).", "r²SCAN optical spectrum and HSE06 levels in our DFT code, 6 runs (100 atoms): 107 to 164 s each on 16 vCPUs (AMD EPYC)."]}